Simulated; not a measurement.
{"formula": "Ba3Zr2Se7", "space_group": "I4/mmm", "property": "spin–orbit splittings at the band edges", "method": {"name": "r²SCAN with spin–orbit coupling", "program": "dft", "known_error": "In our tests on 11 semiconductors with no atom heavier than tellurium, r²SCAN's split-off energies were typically 5% under the measured ones (in Carrier and Wei, arXiv:cond-mat/0403409), while its gaps are usually too narrow, and its spin splittings have had only one test against measurement (Sakano et al., arXiv:1205.3005)."}, "notes": ["The bands, and so the gap, were made self-consistent with spin–orbit coupling, with no atom moved.", "The crystal has an inversion, which with time reversal keeps every level twofold, so no band's spins are split.", "Coordinates of k are in the reciprocal axes of the conventional cell."], "caution": "The crystal's structure or ground state is in some doubt; see the notes after the results.", "structure": {"cell": {"a": 5.209, "c": 26.641}, "sites": [["Ba", "2a", 0, 0, 0], ["Ba", "4e", 0, 0, 0.18], ["Zr", "4e", 0, 0, 0.3987], ["Se", "2b", 0, 0, 0.5], ["Se", "4e", 0, 0, 0.3], ["Se", "8g", 0, 0.5, 0.096]], "relaxed_in": "r²SCAN+rVV10", "starting_structure": "a calculated one from the Alexandria database"}, "values": {"r²SCAN_gap_without_the_coupling_eV": 0.42, "r²SCAN_gap_with_the_coupling_eV": 0.4, "valence_top_at": "zone-boundary point k = (0.5, 0.5, 0)", "conduction_bottom_at": "Γ", "valence_spin_splitting_meV": 0, "valence_spin_splitting_coefficient_α_eV_Å": 0, "conduction_spin_splitting_meV": 0, "conduction_spin_splitting_coefficient_α_eV_Å": 0}, "ground_state": {"method": "r²SCAN+rVV10", "program": "dft", "energy_above_hull_meV_per_atom": 55, "magnetic_order": "none"}, "notes_on_the_results": {"notes": ["Without the coupling, neither edge is a threefold level that lies clear of the other bands, so no split-off energy is given.", "The remaining notes are on the crystal's structure and ground state.", "In r²SCAN+rVV10, a gap as narrow as this crystal's is often half the real one, or less."]}, "run_times": {"this_property": ["r²SCAN single point, 2 runs (12 atoms): 8 s (25 k-points) and 18 s (100 k-points) on 4 vCPUs (AMD EPYC).", "r²SCAN single point with band energies (12 atoms, 72 k-points, bands at 57 k-points): 11 s on 16 vCPUs (AMD EPYC).", "r²SCAN single point with band energies (12 atoms, 72 k-points, bands at 20 k-points): 23 s on 4 vCPUs (AMD EPYC).", "r²SCAN+SOC single point with band energies (12 atoms, 49 k-points, with a search for the band edges over many further k-points): 20 s on 16 vCPUs (AMD EPYC).", "Together these used 12 vCPU-minutes."]}}